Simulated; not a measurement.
{"formula": "Rh2VSn", "space_group": "I4/mmm", "property": "relaxed structure and ground state", "method": {"name": "vdW-DF-cx", "program": "VASP 6.6.1", "in_general": "The crystal is relaxed with density functional theory in VASP, a plane-wave PAW code, using vdW-DF-cx, a nonlocal van der Waals functional, with spin. DFT starts from a learned potential's guess (PET-MAD or PET-OMat) where that lies near the starting structure, and from the starting structure too where the guess goes far. A few collinear magnetic orders are tried wherever a moment survives, and the relaxation keeps the starting symmetry unless such an order lowers it. All this is at 0 K, for perfectly ordered crystals, without zero-point energy, spin–orbit coupling or a Hubbard U. VASP gives the energies, forces and stresses, and our own optimiser moves the atoms and the cell, with the stress corrected for the finite cutoff.", "caveats": ["This functional's exchange is a GGA's, which makes a magnetic insulator's gap far too narrow, or closes it. In our test rev-vdW-DF2 gave NiCl₂ 1.0 eV, where HSE06 gave 4.2."]}, "notes": ["This functional's exchange is a GGA's, which makes a magnetic insulator's gap far too narrow, or closes it. In our test rev-vdW-DF2 gave NiCl₂ 1.0 eV, where HSE06 gave 4.2."], "caution": "Some of these results are doubtful; see the notes after them.", "structure": {"cell": {"a": 4.027, "c": 7.339}, "sites": [["Rh", "4d", 0, 0.5, 0.25], ["V", "2a", 0, 0, 0], ["Sn", "2b", 0, 0, 0.5]], "relaxed_in": "vdW-DF-cx", "starting_structure": "a measured one from the Crystallography Open Database", "before_relaxation": {"space_group": "I4/mmm", "cell": {"a": 4.062, "c": 7.291}, "sites": [["Rh", "4d", 0, 0.5, 0.25], ["V", "2a", 0, 0, 0], ["Sn", "2b", 0, 0, 0.5]]}}, "values": {"volume_Å3_per_atom": 14.88, "density_g_per_cm3": 10.48, "formation_energy_eV_per_atom": -0.42, "band_gap_eV": 0.0, "magnetic_order": "ferromagnetic", "net_spin_moment_μB_per_formula_unit": 1.2, "largest_atomic_spin_moment_μB": 1.06}, "measured": ["Measured at an unlisted temperature: a = 4.062 Å and c = 7.291 Å (Suits, Solid State Communications 18, 423, 1976; COD 1522974). The relaxed volume is 1.1% smaller."], "notes_on_the_results": {"notes": ["Relaxed Rh₂VSn: space group I4/mmm, 4 atoms in the primitive cell, 14.88 Å³ per atom, 10.48 g/cm³", "Neighbours: Rh has 4 V at 2.72 Å, 4 Sn at 2.72 Å and 4 Rh at 2.85 Å [cuboctahedron]. V has 8 Rh at 2.72 Å and 4 Sn at 2.85 Å [cuboctahedron]. Sn has 8 Rh at 2.72 Å and 4 V at 2.85 Å [cuboctahedron].", "Formation energy: −0.420 eV per atom, from fcc Rh (space group Fm-3m), bcc V (space group Im-3m) and white Sn (space group I4_1/amd; vdW-DF-cx puts this form 56 meV per atom lower than grey Sn).", "Magnetism: undecided, since the lowest states are too close to rank with confidence. One has opposed spins and no net moment, and the results here are for another, which is ferromagnetic, with a net moment of 1.20 μB per formula unit (μ₀M = 0.234 T). The moments within atomic spheres, whose radii are about 0.4 of each atom's shortest bond and so grow with it, are V 1.06 μB.", "This is the lowest state found from seven collinear starts. On the structure relaxed from parallel spins, rougher runs with fewer k-points give the states these energies in meV per V, by the share of V–V pairs that are opposed: parallel, 0; half at 4.02 Å, half at 4.65 Å and 5/9 at 7.35 Å, +6.3; none at 4.02 Å, all at 4.65 Å and 8/9 at 7.35 Å, +6.8; half at 4.02 Å, 1/4 at 4.65 Å and 2/3 at 7.35 Å, +20; all at 4.02 Å, half at 4.65 Å and 5/9 at 7.35 Å, +21. With each relaxed and with the full k-points, the best other state lies 5.2 meV per V higher. The list leaves out further states, from +26 up.", "Band gap (vdW-DF-cx): none, so it is a metal. The density of states at the Fermi level, averaged over about 0.1 eV, is 0.93 per eV per atom. Its spin polarisation is 75%, in favour of the majority spin."]}, "run_times": {"this_calculation": ["VASP, vdW-DF-cx single point, 8 runs: from 35 s (4 atoms, 75 k-points, spin-polarised, light settings) to 21 min (8 atoms, 980 k-points, spin-polarised) on 16 vCPUs, summing to 32 min.", "VASP, vdW-DF-cx single point, 2 runs (16 atoms, 128 k-points, spin-polarised, light settings): 4.0 to 4.3 min each on 32 vCPUs (Intel Xeon).", "The learned potential PET-OMat, finite-difference Hessian to precondition DFT's relaxation, 4 runs: from 8 s (8 atoms) to 12 s (4 atoms) on 4 vCPUs (AMD EPYC), summing to 43 s.", "VASP, vdW-DF-cx relaxation, 4 runs (spin-polarised, 3 steps): from 2.5 min (4 atoms, 400 k-points) to 31 min (8 atoms, 980 k-points) on 16 vCPUs, summing to 50 min.", "VASP, vdW-DF-cx single point with band energies (4 atoms, 1,960 k-points, bands at 196 k-points, spin-polarised): 3.3 min on 16 vCPUs (AMD EPYC).", "Together these used 27 vCPU-hours."]}}